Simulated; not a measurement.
{"formula": "Nb4Rh5In", "space_group": "P4/mmm", "property": "orbital make-up of the electronic states", "method": {"name": "r²SCAN, with Löwdin's projections of the states", "program": "our DFT code", "known_error": "In our tests on 61 crystals, our DFT code and VASP agreed within 0.05 eV on a centre and 1 point on a share nine times in ten, but another choice of orbitals often changes a share by 10 to 60% of itself, and typically moves a centre by 0.1 eV, or by 0.3 for an early metal's d and 0.7 for a metal's p."}, "notes": ["Our DFT code projects the states on free atoms' orbitals, made orthogonal by Löwdin's method, and our own script averages over energy, so counts and shares are approximate.", "A shell's centre is the mean energy of the middle 80% of its filled states, over all its element's atoms, and its marks are the means around their 10% and 90% points. Its count includes its share of the bonds, so a formally empty shell has one too.", "Energies are from the Fermi level, and states are counted down to −12 eV, or −17 for Nb 4d, In 5s and In 5p. A shell may have gaps between its marks, so its centre is a mean and needn't be a level. Weight in a distant band can pull a mark far out, and the centre too.", "Densities of states are of both spins, and are converged to about 5%, except beside narrow peaks and in dips. Those at the Fermi level are averaged over about 0.1 eV, so beside a steep edge they take in its tail.", "The rest of the states lies in shells that aren't named, such as most elements' outer s, or in no orbital, as between the atoms. Most metals' empty p shells aren't projected on, so their neighbours' counts and shares take in part of that weight.", "These states are calculated without spin–orbit coupling, which would split In 5p."], "values": {"filled_shells": {"Nb 4d": {"electrons_per_atom": 4.1, "centre_eV": -2.51, "lower_mark_eV": -4.7, "upper_mark_eV": -0.3}, "Rh 4d": {"electrons_per_atom": 8.2, "centre_eV": -2.9, "lower_mark_eV": -4.6, "upper_mark_eV": -1.1}, "In 5s": {"electrons_per_atom": 1.0, "centre_eV": -6.76, "lower_mark_eV": -9.6, "upper_mark_eV": -2.2}, "In 5p": {"electrons_per_atom": 2.1, "centre_eV": -4.07, "lower_mark_eV": -8.0, "upper_mark_eV": -0.9}}, "states_at_the_fermi_level_per_eV_per_atom": 0.71, "mean_states_per_eV_per_atom_in_ranges_from_the_fermi_level": {"−1.5 to 0 eV": 0.92, "−0.3 to 0 eV": 0.82, "0 to 0.3 eV": 0.71, "0 to 1.5 eV": 0.68}, "shares_at_the_fermi_level_percent": {"Nb 4d": 57, "Rh 4d": 30, "In 5p": 2, "the rest": 10}, "states_at_the_fermi_level_per_eV_per_atom_of_its_element": {"Nb 4d": 1.02, "Rh 4d": 0.43, "In 5s": 0.033, "In 5p": 0.15}}, "structure": {"cell": {"a": 2.891, "c": 18.926}, "sites": [["Nb", "2g", 0, 0, 0.1002], ["Nb", "2g", 0, 0, 0.3007], ["Rh", "1c", 0.5, 0.5, 0], ["Rh", "2h", 0.5, 0.5, 0.2006], ["Rh", "2h", 0.5, 0.5, 0.398], ["In", "1b", 0, 0, 0.5]], "relaxed_in": "r²SCAN", "starting_structure": "a calculated one from the Alexandria database"}, "ground_state": {"method": "r²SCAN", "program": "our DFT code", "energy_above_hull_meV_per_atom": 23, "magnetic_order": "none"}, "notes_on_the_results": {"notes": ["Within 1.5 eV of the Fermi level the density of states, per eV and atom and averaged over about 0.1 eV, is highest (1.05) at −0.95 eV. Within 1.5 eV of the Fermi level it is lowest (0.56) at +0.60 eV."]}, "run_times": {"this_property": ["Our DFT code, r²SCAN single point with density of states (10 atoms, 432 k-points, 2,116-point k-mesh for the density of states): 23 s on 16 vCPUs (AMD EPYC)."]}}